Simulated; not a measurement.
{"formula": "MoTe2", "space_group": "P2_1/m", "property": "phonon-limited electrical resistivity", "method": {"name": "An attempt at harmonic phonons and their coupling to the electrons by linear response in r²SCAN, without spin–orbit coupling", "program": "dft", "known_error": "In our tests, several metals that have been made had an imaginary phonon in PBEsol, and of the 48 that didn't, three had one in r²SCAN."}, "notes": ["The second relaxation and the linear response have no dispersion forces."], "structure": {"cell": {"a": 6.321, "b": 3.493, "c": 14.178, "beta": 92.65}, "sites": [["Mo", "2e", 0.1791, 0.25, 0.4929], ["Mo", "2e", 0.6807, 0.25, 0.0074], ["Te", "2e", 0.0838, 0.25, 0.1022], ["Te", "2e", 0.4078, 0.25, 0.8549], ["Te", "2e", 0.5614, 0.25, 0.3976], ["Te", "2e", 0.9356, 0.25, 0.645]], "relaxed_in": "r²SCAN+rVV10", "starting_structure": "a calculated one from the Materials Project"}, "values": {"resistivity_300K_microohm_cm": null}, "ground_state": {"method": "r²SCAN+rVV10", "program": "dft", "energy_above_hull_meV_per_atom": 15, "magnetic_order": "none"}, "notes_on_the_results": {"notes": ["No value is given. Its phonons are real at the calculated wavevectors but come out imaginary between them, as they do in a crystal that is nearly unstable, or on a mesh that is too coarse. One such is 0.9i meV, at q = (0.13, 0, 0) in the reciprocal axes of the cell that it relaxes to, in another space group, which may be a real instability or the interpolation's fault. There were 2 runs, in which the phonons' mesh, the k-points and the Fermi surface's mesh stood for supercells of the following widths. At 12, 37 and 98 Å, some phonons came out imaginary between the calculated wavevectors. At 14, 28 and 112 Å, the same happened. No larger mesh was tried, by our limits on a calculation's memory and time. For the linear response, the crystal was first relaxed again in r²SCAN, where its volume is 6.1% larger, its cell's proportions change by 7%, its atoms move by up to 0.14 Å and its space group becomes Pnma.", "The remaining notes are on the crystal's structure and ground state.", "The crystal lies 15 meV per atom above another structure of this formula, a measured one (COD 9009147) in space group P6_3/mmc."]}, "run_times": {"this_property": ["r²SCAN single point (12 atoms, 30 k-points): 5 s on 4 vCPUs (Intel Xeon 6975P-C).", "r²SCAN relaxation, 3 runs (12 atoms): from 3 s (120 k-points, 4 steps) to 4 s (140 k-points, 8 steps) on one H100 GPU, summing to 11 s.", "r²SCAN DFPT electron–phonon coupling with its ground state, Boltzmann resistivity and Eliashberg equations, stopped early after an imaginary phonon, 2 runs (12 atoms): 88 min (162 k-points, 6-point q-mesh) and 4.2 h (64 k-points, 8-point q-mesh) on 60 vCPUs.", "Together these used 343 vCPU-hours and 11 s of an H100."]}}